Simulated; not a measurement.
{"material": "amorphous SiO₂/largely crystalline HfO₂ with an oxide layer of 75% Ce and 25% Sc", "family": "dipole layers between amorphous silica and largely crystalline hafnia", "design": {"dopant": "Ce", "codopant": "Sc", "share": 25}, "added_cations_1e14_per_cm2": {"Ce": 5.44, "Sc": 1.81}, "method": "Learned potentials made this structure. NEP89 quenched the two films, and PET-MAD relaxed them, and then, with every mass set to 25 u, melted the middle of the stack at 5000 K, held it at 3200 K for 4.5 ps, cooled it to 1400 K in 9 ps and then to 100 K, and relaxed it. r²SCAN at 500 eV (PAW, Γ point, dipole correction) then relaxed it for up to 12 steps, towards 0.12 eV/Å. Atoms tagged 0 stayed where the potentials put them, and those tagged 2 moved as one body. The undoped stacks' and crystalline oxides' values were calculated beforehand in the DFT code, with the same PAW files. A threshold shift is the vacuum step of a blank, which is the same stack with a layer of HfO₂, less this stack's.", "check_against_measurements": "This method missed its check: for six elements, differences between mean shifts were 0.32 V off, where 0.25 was allowed and predicting no change gives 0.44. That supports a large change's direction, and not its size. The other quantities are unchecked. No measured shift was compared for Ce. Measured with Sc alone, in other stacks: −0.05 V for a whole film of its oxide, with fixed charge taken out (Adachi et al., ECS Transactions 11(4), 157, 2007).", "limits": "There is no silicon channel, gate metal or fixed charge, and the layer was put at the interface by hand. The potentials have no explicit long-range electrostatics. PET-MAD's energies favour large dipoles more than r²SCAN's do, so it probably exaggerates differences between layers. The slab's free faces can set its gap. The melt's height is fixed by an assumed volume for each oxide, which the added thickness mostly repeats.", "note": "This is one small glass. Its step scatters from glass to glass by 0.6 to 1.2 V, depending on the layer, so only the mean of many is a prediction. A state's shares are as the DFT code divides it among the atoms, and another division would give other shares.", "zero_of_the_shifts": "The blank only adds HfO₂ to HfO₂, which should shift nothing, yet its vacuum step lies 0.26 ± 0.05 V from that of the stack with no layer, for an unknown cause. So the zero of these shifts is unsure by about that much, and those from the blank were mostly more negative than the measured ones.", "threshold_shift_of_all_cells_V": {"mean": -0.376, "standard_error": 0.057, "cells": 125, "mean_from_the_stack_with_no_layer": -0.111}, "r2SCAN": {"vacuum_step_hafnia_less_silica_eV": -0.939, "slab_gap_eV": 1.287, "highest_filled_state_shares": {"O": 0.94, "Si": 0.0, "Hf": 0.05, "Ce": 0.01, "Sc": 0.0}, "lowest_empty_state_shares": {"O": 0.02, "Si": 0.0, "Hf": 0.0, "Ce": 0.98, "Sc": 0.0}, "threshold_shift_V": -0.43, "largest_force_left_eV_per_angstrom": 0.061, "dopants": {"Ce": {"effective_coordination_number": 5.02, "oxygen_bond_angstrom": 2.217, "share_of_its_oxygens_on_Si": 0.29, "share_of_its_oxygens_on_Hf": 0.74}, "Sc": {"effective_coordination_number": 4.24, "oxygen_bond_angstrom": 2.04, "share_of_its_oxygens_on_Si": 0.78, "share_of_its_oxygens_on_Hf": 0.22}}, "Si_O_Si_bridges": 40, "oxygens_on_one_Si": 16, "O_O_bonds": 0}, "structure_from_the_learned_potentials": {"cell_angstrom": [10.5, 10.5, 29.0], "elements": "O O Si O O O O Si Si O O Si O O O Si O O Si Si Si O O Si O O O Si O O Si Si O O O O O Si Si O O O Si Si O O Si O O Si O O O O O O O O O Si O Si Si O O O O Si Si O O Si Hf O O O Hf Hf O O O Hf O Hf O Hf Hf O O Hf Hf O O O O Hf O O O O Hf Hf O Hf Hf O O O O O O O O O Hf Hf Hf Hf O O O O O Hf O O Hf O O O O Hf O O O Hf Hf O O O Hf O O O O O O Ce O O O O O O Sc O O Ce O Ce O Sc O O Ce Ce Ce", "tags": "10001011101011000110110111110011001110110101000100010101111001010000100011221212111121222222212221121212211211221112122212211111111212221122122111111111111111111111111", "positions_angstrom": [[9.944, 3.298, 9.412], [0.514, 7.755, 7.904], [7.578, 5.099, 5.942], [5.448, 2.96, 7.296], [9.496, 1.357, 11.097], [6.96, 9.418, 5.725], [1.66, 9.069, 13.162], [9.181, 4.557, 10.104], [2.627, 0.553, 9.403], [1.35, 4.02, 5.358], [5.657, 10.4, 16.217], [0.034, 3.964, 6.342], [1.251, 1.411, 9.556], [9.867, 4.1, 14.182], [3.249, 5.728, 5.588], [6.077, 6.374, 8.196], [7.47, 6.648, 5.368], [9.666, 5.965, 9.45], [10.176, 1.719, 9.678], [3.808, 7.034, 6.352], [8.004, 1.448, 11.733], [7.596, 4.131, 10.063], [5.039, 7.69, 5.523], [8.109, 9.102, 11.834], [2.806, 4.21, 11.156], [7.924, 9.508, 10.259], [6.839, 1.318, 10.577], [6.05, 4.556, 10.311], [6.71, 7.757, 7.629], [0.316, 5.029, 7.534], [6.66, 10.407, 9.654], [2.965, 8.814, 14.15], [4.504, 6.445, 7.726], [2.979, 3.756, 7.429], [7.772, 0.079, 12.659], [3.078, 0.173, 10.897], [9.569, 4.574, 11.666], [4.164, 3.02, 8.253], [4.459, 0.664, 15.37], [9.674, 8.874, 12.178], [4.05, 3.232, 5.105], [1.793, 6.106, 9.568], [5.555, 2.891, 5.69], [0.067, 8.952, 13.547], [9.461, 0.794, 8.536], [3.743, 1.508, 8.662], [9.966, 0.881, 7.007], [5.377, 9.546, 10.044], [0.534, 10.145, 6.694], [2.902, 4.169, 5.838], [2.411, 9.718, 8.433], [6.07, 6.103, 9.773], [6.595, 4.036, 5.178], [7.955, 2.732, 12.712], [0.008, 2.388, 6.73], [7.083, 8.013, 12.404], [5.581, 4.456, 11.855], [3.717, 6.856, 11.17], [1.507, 6.096, 12.343], [0.559, 6.25, 8.545], [9.084, 4.483, 5.776], [8.746, 4.178, 13.0], [1.488, 8.949, 7.348], [4.87, 3.707, 9.56], [8.576, 0.774, 6.196], [6.12, 1.372, 5.515], [6.996, 5.216, 7.477], [7.029, 0.372, 6.451], [2.474, 5.818, 11.054], [2.605, 8.134, 6.462], [6.599, 0.377, 8.075], [6.583, 7.89, 6.005], [9.439, 0.306, 19.775], [8.1, 9.086, 20.211], [6.477, 5.545, 23.887], [1.558, 0.297, 22.081], [9.32, 3.584, 19.817], [2.669, 9.044, 22.363], [3.213, 10.116, 15.123], [9.335, 3.795, 21.882], [5.577, 5.5, 19.915], [4.198, 0.475, 19.8], [8.187, 1.984, 20.295], [4.399, 3.796, 19.648], [4.035, 2.047, 23.851], [6.989, 5.563, 18.255], [0.083, 0.293, 23.468], [4.088, 0.297, 21.887], [9.284, 2.046, 23.842], [2.672, 2.046, 22.371], [7.919, 5.544, 22.359], [9.282, 5.549, 23.838], [6.479, 9.04, 23.887], [2.842, 2.123, 20.261], [1.226, 2.045, 23.895], [5.334, 0.291, 23.472], [4.086, 3.794, 21.887], [2.947, 8.942, 20.234], [10.229, 7.522, 14.328], [6.805, 3.792, 22.08], [9.232, 7.311, 16.152], [5.332, 7.292, 23.465], [0.577, 6.818, 18.965], [5.333, 3.793, 23.472], [7.921, 2.043, 22.364], [8.398, 5.554, 20.107], [2.952, 5.5, 20.053], [1.556, 3.795, 22.081], [5.776, 7.235, 18.056], [0.016, 8.735, 16.863], [9.333, 7.293, 21.876], [6.805, 0.293, 22.077], [8.01, 9.064, 15.805], [5.426, 4.357, 17.639], [1.827, 5.472, 18.119], [0.08, 3.794, 23.47], [9.43, 7.476, 19.832], [2.669, 5.546, 22.365], [1.225, 5.547, 23.889], [9.337, 0.298, 21.88], [7.957, 5.63, 16.339], [4.083, 7.292, 21.881], [6.478, 2.041, 23.891], [9.777, 0.242, 16.396], [3.205, 3.615, 13.902], [0.282, 2.138, 16.624], [1.542, 2.068, 18.508], [5.342, 2.036, 19.536], [8.321, 1.525, 15.622], [2.547, 5.08, 16.201], [10.199, 10.2, 14.49], [0.08, 7.294, 23.462], [3.062, 7.21, 18.105], [1.552, 7.295, 22.07], [4.036, 9.042, 23.837], [7.919, 9.043, 22.357], [4.184, 3.988, 16.105], [0.168, 2.0, 19.985], [6.803, 7.294, 22.07], [1.227, 9.041, 23.887], [4.368, 7.249, 19.651], [9.284, 9.045, 23.832], [4.034, 5.547, 23.842], [2.991, 3.617, 18.134], [2.61, 7.466, 14.949], [7.675, 5.309, 13.381], [0.148, 5.786, 16.407], [9.304, 3.709, 16.326], [5.271, 1.077, 13.995], [5.322, 9.284, 19.495], [0.396, 0.329, 18.2], [2.907, 0.436, 18.279], [3.974, 2.018, 16.081], [8.145, 3.763, 18.184], [4.008, 8.873, 11.241], [0.401, 4.02, 18.537], [4.296, 8.616, 13.222], [6.8, 9.183, 17.918], [0.13, 9.123, 20.023], [5.836, 6.369, 13.255], [8.391, 0.163, 18.02], [7.128, 0.244, 14.754], [5.129, 5.278, 14.782], [8.357, 7.385, 18.109], [1.373, 5.758, 14.415], [1.649, 8.938, 18.401], [3.928, 2.826, 12.301]]}, "structure_after_r2SCAN": {"cell_angstrom": [10.5, 10.5, 29.0], "elements": "O O Si O O O O Si Si O O Si O O O Si O O Si Si Si O O Si O O O Si O O Si Si O O O O O Si Si O O O Si Si O O Si O O Si O O O O O O O O O Si O Si Si O O O O Si Si O O Si Hf O O O Hf Hf O O O Hf O Hf O Hf Hf O O Hf Hf O O O O Hf O O O O Hf Hf O Hf Hf O O O O O O O O O Hf Hf Hf Hf O O O O O Hf O O Hf O O O O Hf O O O Hf Hf O O O Hf O O O O O O Ce O O O O O O Sc O O Ce O Ce O Sc O O Ce Ce Ce", "tags": "10001011101011000110110111110011001110110101000100010101111001010000100011221212111121222222212221121212211211221112122212211111111212221122122111111111111111111111111", "positions_angstrom": [[9.907, 3.306, 9.358], [0.514, 7.755, 7.904], [7.578, 5.099, 5.942], [5.448, 2.96, 7.296], [9.48, 1.391, 11.083], [6.96, 9.418, 5.725], [1.547, 9.089, 13.019], [9.152, 4.565, 10.051], [2.607, 0.568, 9.385], [1.35, 4.02, 5.358], [5.409, 10.457, 16.035], [0.034, 3.964, 6.342], [1.245, 1.449, 9.53], [9.755, 4.137, 14.101], [3.249, 5.728, 5.588], [6.077, 6.374, 8.196], [7.47, 6.648, 5.368], [9.657, 5.979, 9.43], [10.166, 1.739, 9.657], [3.808, 7.034, 6.352], [7.972, 1.482, 11.672], [7.567, 4.139, 10.036], [5.039, 7.69, 5.523], [8.013, 9.13, 11.78], [2.774, 4.229, 11.14], [7.854, 9.506, 10.204], [6.814, 1.35, 10.519], [6.024, 4.561, 10.3], [6.71, 7.757, 7.629], [0.316, 5.029, 7.534], [6.611, 10.428, 9.634], [2.82, 8.864, 14.048], [4.504, 6.445, 7.726], [2.979, 3.756, 7.429], [7.688, 0.118, 12.584], [3.025, 0.182, 10.885], [9.55, 4.571, 11.609], [4.164, 3.02, 8.253], [4.212, 0.747, 15.237], [9.582, 8.916, 12.067], [4.05, 3.232, 5.105], [1.822, 6.119, 9.528], [5.555, 2.891, 5.69], [-0.038, 9.014, 13.436], [9.461, 0.794, 8.536], [3.743, 1.508, 8.662], [9.966, 0.881, 7.007], [5.313, 9.59, 10.019], [0.534, 10.145, 6.694], [2.902, 4.169, 5.838], [2.411, 9.718, 8.433], [6.054, 6.112, 9.778], [6.595, 4.036, 5.178], [7.868, 2.774, 12.632], [0.008, 2.388, 6.73], [6.967, 8.082, 12.387], [5.526, 4.445, 11.835], [3.735, 6.835, 11.193], [1.446, 6.151, 12.246], [0.559, 6.25, 8.545], [9.084, 4.483, 5.776], [8.662, 4.213, 12.904], [1.488, 8.949, 7.348], [4.847, 3.72, 9.552], [8.576, 0.774, 6.196], [6.12, 1.372, 5.515], [6.996, 5.216, 7.477], [7.029, 0.372, 6.451], [2.461, 5.837, 11.023], [2.605, 8.134, 6.462], [6.599, 0.377, 8.075], [6.583, 7.89, 6.005], [9.103, 0.374, 19.607], [7.738, 9.148, 20.018], [6.111, 5.607, 23.718], [1.192, 0.359, 21.912], [8.992, 3.638, 19.663], [2.303, 9.106, 22.194], [2.974, 10.21, 14.971], [8.969, 3.857, 21.713], [5.235, 5.572, 19.769], [3.863, 0.54, 19.647], [7.849, 2.047, 20.113], [4.074, 3.851, 19.517], [3.668, 2.109, 23.682], [6.681, 5.622, 18.116], [-0.284, 0.356, 23.299], [3.722, 0.36, 21.718], [8.917, 2.108, 23.673], [2.306, 2.109, 22.203], [7.553, 5.606, 22.19], [8.916, 5.612, 23.669], [6.112, 9.102, 23.718], [2.498, 2.184, 20.097], [0.86, 2.107, 23.726], [4.967, 0.353, 23.303], [3.719, 3.856, 21.719], [2.622, 9.018, 20.077], [10.079, 7.601, 14.217], [6.438, 3.854, 21.911], [8.956, 7.394, 15.994], [4.966, 7.354, 23.296], [0.236, 6.877, 18.802], [4.967, 3.855, 23.304], [7.554, 2.106, 22.196], [8.045, 5.625, 19.93], [2.593, 5.539, 19.902], [1.189, 3.857, 21.913], [5.474, 7.294, 17.911], [-0.304, 8.815, 16.726], [8.966, 7.356, 21.707], [6.439, 0.355, 21.909], [7.739, 9.092, 15.558], [5.144, 4.404, 17.516], [1.526, 5.537, 18.014], [-0.286, 3.857, 23.302], [9.093, 7.544, 19.671], [2.303, 5.608, 22.196], [0.858, 5.609, 23.72], [8.97, 0.36, 21.711], [7.672, 5.708, 16.184], [3.717, 7.354, 21.712], [6.111, 2.103, 23.722], [9.541, 0.331, 16.232], [3.059, 3.678, 13.87], [0.022, 2.206, 16.468], [1.226, 2.13, 18.356], [5.007, 2.098, 19.4], [8.077, 1.547, 15.432], [2.29, 5.18, 16.095], [10.114, 10.273, 14.367], [-0.286, 7.356, 23.294], [2.751, 7.271, 17.976], [1.186, 7.357, 21.902], [3.669, 9.104, 23.668], [7.553, 9.105, 22.188], [3.894, 4.04, 15.999], [-0.169, 2.064, 19.828], [6.437, 7.356, 21.901], [0.86, 9.103, 23.718], [4.059, 7.334, 19.499], [8.918, 9.107, 23.664], [3.667, 5.609, 23.674], [2.694, 3.666, 17.97], [2.465, 7.534, 14.863], [7.595, 5.364, 13.248], [-0.143, 5.851, 16.246], [9.056, 3.82, 16.209], [4.988, 1.203, 13.838], [4.983, 9.352, 19.308], [0.086, 0.398, 18.066], [2.59, 0.5, 18.115], [3.74, 2.068, 15.995], [7.852, 3.828, 18.016], [3.949, 8.895, 11.198], [0.082, 4.082, 18.378], [4.195, 8.692, 13.181], [6.512, 9.232, 17.771], [-0.217, 9.185, 19.876], [5.714, 6.388, 13.197], [8.095, 0.211, 17.824], [6.891, 0.253, 14.606], [4.974, 5.312, 14.728], [8.055, 7.469, 17.923], [1.157, 5.85, 14.324], [1.328, 9.004, 18.27], [3.861, 2.849, 12.308]]}, "run_times": ["melt and quench of 2 cells with the learned potential PET-MAD, 64 runs (167 atoms): 2,553 to 7,236 s each on 4 vCPUs (AMD EPYC, Intel Xeon).", "r²SCAN relaxation, 128 runs (167 atoms): 514 to 8,829 s each on 16 vCPUs (AMD EPYC, Intel Xeon).", "HSE06 single point, 4 runs (167 atoms): 463 to 1,348 s each on 16 vCPUs (AMD EPYC, Intel Xeon)."]}